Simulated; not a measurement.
{"formula": "Nb3Mn8Ga", "space_group": "R3m", "property": "magnetic moments under pressure", "method": {"name": "r²SCAN, from cells of slightly less and more volume with the shape and atoms relaxed, at 0 K", "program": "dft", "known_error": "In our tests of r²SCAN on three strongly magnetic metals, the net moment's fall with pressure was within 12% of the measured one in two of them, but three times too small in YFe₂, and in 29 crystals whose d ln m/d ln V was 1 or more, another meta-GGA found no magnetic order in half, and typically differed by a factor of two in the rest."}, "notes": ["r²SCAN can give V, Cr or Mn moments that are too large, or that the real metal lacks, and may then make it far too soft. In one test, on ten metals in which a third or more of the atoms were of those elements and had at least 1 μB, three bulk moduli were 24 to 43% below the measured ones, and the rest within 18%.", "The remaining notes are on the crystal's structure and ground state.", "r²SCAN can give a metal moments that are too large, or that the real one lacks, and can choose the wrong order."], "caution": "The crystal's structure or ground state is in some doubt; see the notes after the results.", "values": {"log_moment_slope_with_log_volume": 2.09, "hydrostatic_bulk_modulus_GPa": 85.3}, "structure": {"cell": {"a": 5.006, "c": 23.681}, "sites": [["Nb", "3a", 0, 0, 0], ["Nb", "3a", 0, 0, 0.123], ["Nb", "3a", 0, 0, 0.4953], ["Mn", "3a", 0, 0, 0.3086], ["Mn", "3a", 0, 0, 0.809], ["Mn", "9b", 0.164, 0.836, 0.8933], ["Mn", "9b", 0.168, 0.832, 0.3921], ["Ga", "3a", 0, 0, 0.6204]], "relaxed_in": "r²SCAN", "starting_structure": "a calculated one from the Alexandria database"}, "ground_state": {"method": "r²SCAN", "program": "dft", "energy_above_hull_meV_per_atom": 95, "magnetic_order": "antiferromagnetic"}, "notes_on_the_results": {"notes": ["With 2% less and more volume (steps of 0.02 in ln V), and the shape and atoms relaxed, in the same magnetic order, the pressure changes by +1.83 and −1.59 GPa, which is a bulk modulus of 85.3 GPa. Each 1% of volume changes a by 0.36% and c by 0.28%.", "The integral of the spin density's size, which is 2.11 μB per atom, changes by −4.22% when squeezed and by +4.14% when stretched, so d ln m/d ln V is 2.09.", "The remaining notes are on the crystal's structure and ground state.", "Another structure of this formula, one built by analogy with a form of Nb₃Mn₈Al, in space group P3m1, lies 29 meV per atom below the crystal.", "In its magnetic order, a distortion strains the crystal by up to 1.6% and shifts atoms by up to 0.09 Å, which is averaged out in the structure that is given."]}, "run_times": {"this_property": ["r²SCAN relaxation in a fixed cell, 7 runs (24 atoms, 250 k-points, spin-polarised): from 4.8 min (3 steps) to 11 min (4 steps) on 16 vCPUs (Intel Xeon), summing to 54 min."]}}